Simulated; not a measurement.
{"formula": "Sr2GeO4", "space_group": "Ama2", "property": "band gap", "method": {"name": "HSE06, without phonons or spin–orbit coupling, but for the values that name the coupling", "program": "dft"}, "structure": {"cell": {"a": 7.916, "b": 9.329, "c": 5.881}, "sites": [["Sr", "4a", 0, 0, 0], ["Sr", "4b", 0.25, 0.1704, 0.4978], ["Ge", "4b", 0.25, 0.3047, 0.0073], ["O", "4b", 0.25, 0.1306, 0.8932], ["O", "4b", 0.25, 0.4311, 0.7821], ["O", "8c", 0.0717, 0.3143, 0.1867]], "relaxed_in": "r²SCAN", "starting_structure": "a calculated one from the Open Quantum Materials Database"}, "values": {"band_gap_eV": 4.97, "gap_type": "direct", "valence_top_at": "Γ", "conduction_bottom_at": "Γ", "least_direct_gap_eV": 4.97, "band_gap_with_spin_orbit_eV": 4.97}, "ground_state": {"method": "r²SCAN", "program": "dft", "energy_above_hull_meV_per_atom": 58, "band_gap_eV": 3.97, "magnetic_order": "none"}, "notes_on_the_results": {"notes": ["Spin–orbit coupling doesn't change the gap in r²SCAN on this structure, and so is taken not to change HSE06's.", "The remaining notes are on the crystal's structure and ground state.", "The crystal lies 58 meV per atom above another structure of this formula, one from the Materials Project in space group Pna2_1."], "on_the_method": {"known_error": "In our tests on crystals other than halides to which it gave 4 to 6 eV, HSE06 missed 14 measured band gaps by 0.4 eV on average, nearly always too narrow, and 28 edges of absorption by as much, either way."}}, "run_times": {"this_property": ["HSE06 single point with band energies (14 atoms, 24 k-points, bands at 2 k-points): 20 s on 16 vCPUs (AMD EPYC).", "r²SCAN+SOC single point with band energies (14 atoms, 48 k-points, with a search for the band edges over many further k-points): 48 s on 16 vCPUs (AMD EPYC).", "Together these used 18 vCPU-minutes.", "Of these, the runs added for a study of the band edges with spin–orbit coupling (methods run: r²SCAN+SOC) used 13 vCPU-minutes.", "A calculation may also rest on runs that weren't added for it."]}}